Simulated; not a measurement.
{"step": "MoH2Cp2* → MoH2(cyclo[CCHCHCHCH])(Cp)* + H*", "covered_by": "O*, 12 in the cell, or 6.8 a nm²", "abbreviations": {"Cp": "cyclopentadienyl, C5H5"}, "face": "Mo(110)", "about": "Part of a network of reactions for the thermal atomic layer deposition of Mo on itself. The slab was cut from the crystal at rev-vdW-DF2's lattice (a = 3.149 Å), and is 6.7 Å thick, with its lowest 50% of atoms held. In rev-vdW-DF2's tests of this slab with Cl, CO and an adatom, a finer k-mesh than the energies' moved an energy of adsorption by up to 0.03 eV (1.5%), a wider cell (where the site was the same) by 0.02 eV (0.8%), and more held layers by 0.02 eV (0.9%), where the percentages are of those energies' mean size. ", "method": "Plane-wave PAW DFT in our DFT code. rev-vdW-DF2 made the structures and vibrations, from starts that learned potentials proposed, and r²SCAN+rVV10, optB88-vdW and RPBE are single points on those structures. optB88-vdW is close kin to rev-vdW-DF2, so their agreement shows little. RPBE has no dispersion, so it binds large fragments too weakly, to the slab and to each other. A star marks what is adsorbed. Energies are electronic, with no zero-point energy unless they say so. PET-MAD ran with D3 dispersion. The slab is Mo100, with its lowest 50 atoms held, in a cell of 1.75 nm² by 25 Å, with a dipole correction. Its k-mesh is 2×2 shifted for structures and 3×3 for energies, which are extrapolated from a Gaussian smearing of 0.2 eV. Each energy had a search for lower electronic states. rev-vdW-DF2's also tested for a magnet, and the other methods have spin only where it found one. In a bond or a structure the slab's atoms are marked (s) and the layer's (l), and z is from the slab's highest atom under the layer alone. Atoms count as bonded within 1.22 times the sum of their covalent radii plus 0.1 Å, and hollows of different stacking aren't told apart. Wavenumbers are with the slab held still, so by the reduced mass the stretch of a bond to one of its atoms is too low, by up to about half where that atom is much the lighter. The layer is held still too, so the stretch of a heavy atom's bond to one of its light atoms can be several times too low. The layer's copies are spectators, and whatever the equation names is added to them. Every structure has that same count, which stay whole on the slab but are arranged anew, and its energy is taken against the layer alone, as its own search arranged it, which needn't be the lowest way. What is added can squeeze the spectators into the rest of a small cell, which can cost more than on a wide face at this coverage. Only a metal atom that is added, bare or in a complex, may bond to spectators, and not if one of its ligands is their like. Any other bond to one counts as another species, and so as another step. Whether such a layer would form, or last at a process's temperature, isn't tested here. Each reactant and product is at its lowest found, in a cell of its own with the whole layer. But MoH2Cp2* was sought by landing the free molecule, so a lower form may lie behind a barrier. A path may pass through such a form, and the values still count from the given one.", "the_layer_alone_in_rev-vdW-DF2": {"copies_by_their_bonds": {"O to 3 Mo": 12}}, "search": "The learned potential PET-MAD began 18 scans and 40 guesses with the bonds half made, tried tops in 64 further arrangements of the spectators, and refined the lowest. A further search put DFT's top on the clean face among the spectators. DFT tried only the lowest few paths, and a lower one may exist. Moves between sites, of the spectators too, are taken to be faster than the step.", "known_errors": ["Against 15 barriers of small molecules on Ru, Rh, Ir and NiAl, derived from measurements (three are those of functionals that match molecular beams, one of them RPBE), the mean absolute error was 0.41 eV (46% of the mean size) in rev-vdW-DF2, 0.50 (55%) in r²SCAN+rVV10, 0.35 (39%) in optB88-vdW and 0.16 (18%) in RPBE. On average rev-vdW-DF2 put the 7 from the gas 0.56 eV (77%) too low, the 5 splittings on the surface 0.29 eV (31%) too low and the 3 recombinations 0.28 eV (22%) too high. In rev-vdW-DF2, 29 differences between them of over 0.2 eV (0.87 on average) were 58% off, and 86% had the right sign. So rev-vdW-DF2 missed our pass mark (0.2 eV and 25%, with differences under 50% off and 85% right in sign). RPBE met it. Trends between faces are barely tested. No measured case had a halogen, a precursor or a large ligand, or was on Mo or a silicide.", "In all 26 whole reactions that were checked against tabulated enthalpies (of metal halides, carbonyls and RuO₄), all four methods put the way from the gaseous precursor to the film too far uphill, by a mean 1.6 to 1.9 eV a molecule (47% to 57% of the mean size). Their spread doesn't show this error, and how it's shared among the steps is unknown.", "That check is of clean faces. Among spectators only two values were checked, water's binding among O on Ru and CO's barrier to burning among O on Rh (with 0.44 of a layer, against the measured 0.5), and the mean absolute error was 0.18 eV (20% of the mean size) in rev-vdW-DF2, 0.33 (37%) in r²SCAN+rVV10, 0.18 (21%) in optB88-vdW and 0.27 (30%) in RPBE. These are too few for a pass.", "A lower arrangement may exist. A fragment that is no step's reactant has seldom had such a start.", "Of 161 random states and tops on covered faces, a search twice as long from another seed found one lower by over 0.1 eV for 29 (18%), by 1.12 eV at most, and only a higher one for 25. It found one for 1 of the 2 that had none.", "In 14 random cases with no spin in the narrower cells, VASP's r²SCAN+rVV10 gave the saddles' heights over their two ends within 0.008 eV of this program's on average (1.0% of their mean size), and 0.04 eV at worst."], "outcome": "The top is a saddle that was converged on DFT's forces, with a negative curvature along its mode. DFT relaxations from its two sides gave the structures before and after it. Those could stop at 0.05 eV/Å, so either may be a shelf and no true minimum.", "top_above_the_reactants_eV": {"covered": {"rev-vdW-DF2": 1.26, "r²SCAN+rVV10": 1.31, "optB88-vdW": 1.34, "RPBE": 1.36, "range": "0.10 eV, 8% of their mean size (0.08 eV without RPBE)"}, "clean": {"rev-vdW-DF2": 0.95, "r²SCAN+rVV10": 0.98, "optB88-vdW": 1.02, "RPBE": 1.01}}, "top_above_the_free_molecule_eV": {"covered": {"rev-vdW-DF2": -2.69, "r²SCAN+rVV10": -3.07, "optB88-vdW": -2.39, "RPBE": -0.11, "range": "2.96 eV, 143% of their mean size (0.68 eV without RPBE)", "signs": "agree"}, "clean": {"rev-vdW-DF2": -3.67, "r²SCAN+rVV10": -4.05, "optB88-vdW": -3.4, "RPBE": -1.33}}, "rise_of_the_top_from_the_clean_face_eV": {"rev-vdW-DF2": 0.98, "r²SCAN+rVV10": 0.97, "optB88-vdW": 1.01, "RPBE": 1.22, "range": "0.25 eV, 24% of their mean size (0.04 eV without RPBE)", "signs": "agree"}, "entrance": "PET-MAD pressed the molecule through the layer onto the slab and lifted it off in several ways, and DFT relaxed only the highest point of the lowest one or two, with the height of its centre held and springs that keep its bonds from stretching far, which can raise it. A point whose layer then moved by over 0.8 Å is passed over, so the easiest way in may be lower. It lay 3.0 Å from the slab, and at -0.66 eV against the free molecule in rev-vdW-DF2. So no clear barrier over the gas was seen, but the potential may hide one further in.", "rates": {"about": "By transition-state theory, at kT/h over the highest in free energy of the top and the two sides, with no tunnelling, diffusion or count of equivalent paths. Where two fragments meet, a constant is per site, and is to be multiplied by both coverages. The adsorbate's atoms vibrate harmonically on a rigid slab, with imaginary modes and those under 50 cm⁻¹ raised to that, which understates the entropy of what is loosely bound. They leave out the layer's own vibrations and the entropy of its arrangements. The products apart have no energy here, so no rise to them is counted.", "°C": [200, 300, 400], "forward": {"rev-vdW-DF2_zero_point_change_to_the_top_eV": -0.17, "rev-vdW-DF2_prefactor_over_the_top_at_300_°C_per_s": "9.3e+12", "log10_rate_constant_per_s": {"rev-vdW-DF2": [1.2, 3.4, 4.8], "r²SCAN+rVV10": [0.8, 3.0, 4.5], "optB88-vdW": [0.4, 2.6, 4.2], "RPBE": [0.3, 2.5, 4.2], "range": [0.9, 0.9, 0.6], "range_without_RPBE": [0.8, 0.8, 0.6]}}, "from_the_gas": {"about": "Of an ideal gas that is trapped at every collision, and then either leaves or takes this step, on 15 sites a nm². It assumes a free way to where the path begins, which may be a ready hole in the layer, so the real chance may be orders of magnitude lower.", "collisions_per_site_and_s_at_10_Pa": [5300.0, 4900.0, 4500.0], "log10_chance_per_collision_if_the_way_in_is_free": {"rev-vdW-DF2": [0.0, 0.0, 0.0], "r²SCAN+rVV10": [0.0, 0.0, 0.0], "optB88-vdW": [0.0, 0.0, 0.0], "RPBE": [-1.4, -2.0, -2.4], "range": [1.4, 2.0, 2.4], "range_without_RPBE": [0.0, 0.0, 0.0]}}}, "in_rev-vdW-DF2": {"apart": {"MoH2Cp2*": "Mo to 4 Mo; C to 2 Mo (×3); C to 1 Mo (×2); H to 1 Mo (×2)"}, "along_the_path": {"before": {"eV_against_the_top_on_the_structures_mesh": -1.01, "parting_C20–H21_Å": 1.1, "bonded": "Mo to 4 Mo; C to 1 Mo (×3); C to 3 Mo; C to 2 Mo; H to 1 Mo (×2)"}, "top": {"eV_against_the_top_on_the_structures_mesh": 0.0, "parting_C20–H21_Å": 1.56, "bonded": "Mo to 4 Mo; C to 1 Mo (×3); C to 2 Mo; C to 3 Mo; H to 1 Mo (×3)"}, "after": {"eV_against_the_top_on_the_structures_mesh": -0.43, "parting_C20–H21_Å": 2.29, "bonded": "Mo to 4 Mo; C to 1 Mo (×3); C to 2 Mo; C to 3 Mo; H to 2 Mo; H to 1 Mo (×2)"}}, "at_the_top": {"bonds_to_the_slab_Å": {"Mo1–Mo(s)": [2.67, 2.74, 2.9, 3.2], "C12–Mo(s)": [2.21], "C14–Mo(s)": [2.53], "C16–Mo(s)": [2.3], "C18–Mo(s)": [2.28, 2.52], "C20–Mo(s)": [2.11, 2.34, 2.58], "H21–Mo(s)": [1.84], "H22–Mo(s)": [1.89], "H23–Mo(s)": [1.92]}, "own_bonds_Å": {"Mo1–C2": 2.37, "Mo1–C4": 2.33, "C2–C4": 1.43, "Mo1–C6": 2.3, "C4–C6": 1.43, "Mo1–C8": 2.32, "C6–C8": 1.44, "Mo1–C10": 2.36, "C2–C10": 1.43, "C8–C10": 1.42, "Mo1–C12": 2.37, "Mo1–H13": 2.05, "C12–H13": 1.15, "C12–C14": 1.5, "C14–C16": 1.42, "C16–C18": 1.45, "C12–C20": 1.51, "C18–C20": 1.49, "Mo1–H22": 1.83, "Mo1–H23": 1.87}, "bader_charge_e": -1.34, "bader_charges_e": {"Mo1": 0.86, "C2": -0.16, "C4": -0.12, "C6": -0.14, "C8": -0.13, "C10": -0.1, "C12": -0.32, "C14": -0.16, "C16": -0.14, "C18": -0.28, "C20": -0.44}, "work_function_eV": {"the_layer_alone": 5.25, "with_it": 4.49}, "wavenumbers_cm-1": "1091i 51 66 75 103 132 155 165 222 234 287 328 335 339 348 406 484 543 566 574 582 621 635 727 747 751 776 786 804 806 820 834 852 869 878 890 903 969 976 991 1002 1027 1035 1046 1049 1064 1095 1097 1182 1229 1233 1262 1292 1327 1338 1341 1351 1394 1405 1546 2464 2965 2997 3081 3113 3133 3138 3145 3153", "to_the_nearest_spectators_Å": ["H19–O(l) 2.22", "H15–O(l) 2.62", "H21–O(l) 2.92"], "structure_Å": "Mo1 0.00 0.00 1.95; C2 1.84 -1.25 2.75; H3 2.59 -1.83 2.18; C4 1.98 0.10 3.18; H5 2.80 0.77 2.93; C6 0.87 0.41 4.04; H7 0.71 1.35 4.55; C8 0.06 -0.77 4.13; H9 -0.85 -0.88 4.72; C10 0.66 -1.79 3.34; H11 0.29 -2.80 3.19; C12 -2.13 1.04 1.95; H13 -1.42 1.17 2.85; C14 -3.37 0.22 2.15; H15 -3.35 -0.80 2.52; C16 -4.51 1.06 2.29; H17 -5.45 0.78 2.75; C18 -4.14 2.38 1.83; H19 -4.62 3.30 2.21; C20 -2.70 2.34 1.45; H21 -1.55 3.39 1.45; H22 -1.25 -1.30 1.65; H23 0.41 1.79 1.55; Mo(s) 1.94 -1.38 -0.20; Mo(s) 1.11 1.23 -0.15; Mo(s) -0.79 -1.54 -0.17; Mo(s) -1.64 1.06 -0.20; Mo(s) -4.39 1.05 -0.01; Mo(s) -5.23 3.60 -0.10; Mo(s) -2.41 3.69 -0.14; O(l) -4.75 5.21 1.09; O(l) -4.90 -2.34 1.08; O(l) 0.50 5.43 1.05"}}, "doubts": ["Some of these results are doubtful; see the notes after them."], "notes_on_the_results": {"doubts": ["MoH2Cp2* has a ring that lies on the surface, and holds its Mo by only one carbon, so it's well on the way to splitting.", "MoH2Cp2* on the clean face has a ring that lies on the slab, and holds its Mo by only one carbon, so it's well on the way to splitting.", "In rev-vdW-DF2 2 of 5 starts of MoH2Cp2* on the clean face didn't stay as they were. The lowest of those became MoH2(cyclo[CCHCHCHCH])(Cp)* + H*, 0.69 eV below the given state, which may be short-lived.", "On PET-MAD 19 of 64 starts of MoH2Cp2* on the clean face broke up, so it may split as it lands. Its state is only the lowest that stayed whole."]}, "run_times": ["a search for a fragment's layers with the learned potential PET-MAD (137 atoms): 3,365 s on 16 vCPUs (AMD EPYC).", "anneals by molecular dynamics, and relaxations with a learned potential, and not DFT (112 atoms): 127 s on one shared H100.", "relaxations with a learned potential, and not DFT (112 atoms): 1 s on one shared H100.", "rev-vdW-DF2 relaxation of a slab in our DFT code, 4 runs (112 atoms): 146 to 372 s each on 16 vCPUs (AMD EPYC, Intel Xeon).", "rev-vdW-DF2 single point on a slab in our DFT code, with a search for lower electronic states, 3 runs (112 atoms): 223 to 639 s each on 16 vCPUs (AMD EPYC, Intel Xeon).", "a search for a fragment's poses with the learned potential PET-MAD (123 atoms): 732 s on 16 vCPUs (AMD EPYC).", "a search for a step's saddles with the learned potential PET-MAD, 3 runs (123 to 135 atoms): 1,182 to 2,419 s each on 16 vCPUs (AMD EPYC, Intel Xeon).", "a search for a fragment's poses among spectators with the learned potential PET-MAD (135 atoms): 1,741 s on 16 vCPUs (Intel Xeon).", "rev-vdW-DF2 search for a saddle and its ends in our DFT code, with the learned potential PET-MAD choosing the steps, 3 runs (135 atoms): 1,426 to 4,127 s each on 16 vCPUs (AMD EPYC, Intel Xeon).", "r²SCAN+rVV10 single point on a slab in our DFT code, with a search for lower electronic states, 2 runs (112 to 135 atoms): 397 to 428 s each on 16 vCPUs (AMD EPYC, Intel Xeon).", "optB88-vdW single point on a slab in our DFT code, with a search for lower electronic states, 2 runs (112 to 135 atoms): 105 to 230 s each on 16 vCPUs (AMD EPYC, Intel Xeon).", "RPBE single point on a slab in our DFT code, with a search for lower electronic states, 2 runs (112 to 135 atoms): 120 to 122 s each on 16 vCPUs (AMD EPYC, Intel Xeon).", "a run of our DFT code that needed more memory (135 atoms): 1,678 s on 16 vCPUs (Intel Xeon).", "rev-vdW-DF2 single point on a slab in our DFT code, with a search for lower electronic states (135 atoms): 624 s on 32 vCPUs (Intel Xeon).", "rev-vdW-DF2 force constants of an adsorbate by finite differences in our DFT code, 4 runs (135 atoms): 1,347 to 5,930 s each on 16 vCPUs (AMD EPYC, Intel Xeon)."]}